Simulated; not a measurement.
{"formula": "Th2S3", "space_group": "Pnma", "property": "relaxed structure and ground state", "method": {"name": "vdW-DF-cx", "program": "VASP 6.6.1", "in_general": "The crystal is relaxed with density functional theory in VASP, a plane-wave PAW code, using vdW-DF-cx, a nonlocal van der Waals functional, with spin. DFT starts from a learned potential's guess (PET-MAD or PET-OMat) where that lies near the starting structure, and from the starting structure too where the guess goes far. A few collinear magnetic orders are tried wherever a moment survives, and the relaxation keeps the starting symmetry unless such an order lowers it. All this is at 0 K, for perfectly ordered crystals, without zero-point energy, spin–orbit coupling or a Hubbard U. VASP gives the energies, forces and stresses, and our own optimiser moves the atoms and the cell, with the stress corrected for the finite cutoff."}, "notes": ["Thorium has no stable isotope, so this crystal is radioactive."], "values": {"volume_Å3_per_atom": 22.67, "density_g_per_cm3": 8.21, "formation_energy_eV_per_atom": -2.077, "band_gap_eV": 0.0, "magnetic_order": "none"}, "structure": {"cell": {"a": 10.819, "b": 3.907, "c": 10.726}, "sites": [["Th", "4c", 0.0158, 0.25, 0.1843], ["Th", "4c", 0.1965, 0.25, 0.5133], ["S", "4c", 0.1252, 0.25, 0.9436], ["S", "4c", 0.2769, 0.25, 0.207], ["S", "4c", 0.4484, 0.25, 0.8774]], "relaxed_in": "vdW-DF-cx", "starting_structure": "a calculated one from the Materials Project", "before_relaxation": {"space_group": "Pnma", "cell": {"a": 10.877, "b": 3.933, "c": 10.972}, "sites": [["Th", "4c", 0.0184, 0.25, 0.1841], ["Th", "4c", 0.1953, 0.25, 0.5145], ["S", "4c", 0.1241, 0.25, 0.9446], ["S", "4c", 0.2811, 0.25, 0.2023], ["S", "4c", 0.4469, 0.25, 0.8764]]}}, "notes_on_the_results": {"notes": ["Relaxed Th₂S₃: space group Pnma, 20 atoms in the primitive cell, 22.67 Å³ per atom, 8.21 g/cm³", "Neighbours: Th1 has 7 S (3 at 2.83, 2 at 2.84 and 2 at 2.87 Å) and 2 Th at 3.91 Å. Th2 has 8 S (7 at 2.85 to 2.93 and 1 at 3.40 Å). S1 has 5 Th (2 at 2.83, 1 at 2.84 and 2 at 2.85 Å). S2 has 5 Th (4 at 2.83 to 2.87 and 1 at 3.40 Å). S3 has 5 Th (2 at 2.87, 2 at 2.90 and 1 at 2.93 Å).", "Formation energy: −2.077 eV per atom, from fcc Th (space group Fm-3m) and orthorhombic S₈ (space group Fddd).", "Magnetism: no moments. No lower state came from starting with parallel spins.", "Band gap (vdW-DF-cx): none, so it is a metal. The density of states at the Fermi level, averaged over about 0.1 eV, is 0.64 per eV per atom."]}, "run_times": {"this_calculation": ["VASP, vdW-DF-cx single point, 4 runs (20 atoms): from 2.2 min (12 k-points, spin-polarised, light settings) to 4.8 min (72 k-points, spin-polarised, light settings) on 32 vCPUs, summing to 14 min.", "The learned potential PET-OMat, finite-difference Hessian to precondition DFT's relaxation (20 atoms): 9 s on 4 vCPUs (Intel Xeon).", "VASP, vdW-DF-cx relaxation (20 atoms, 40 k-points, 5 steps): 7.2 min on 32 vCPUs (Intel Xeon).", "VASP, vdW-DF-cx single point with band energies (20 atoms, 96 k-points, bands at 87 k-points): 8.2 min on 32 vCPUs (Intel Xeon).", "Together these used 16 vCPU-hours."]}}